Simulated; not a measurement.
{"formula": "Ca2CuO3", "space_group": "Immm", "property": "relaxed structure and ground state", "method": {"name": "optB86b-vdW", "program": "VASP 6.6.1", "in_general": "The crystal is relaxed with density functional theory in VASP, a plane-wave PAW code, using optB86b-vdW, a nonlocal van der Waals functional, with spin. DFT starts from a learned potential's guess (PET-MAD or PET-OMat) where that lies near the starting structure, and from the starting structure too where the guess goes far. A few collinear magnetic orders are tried wherever a moment survives, and the relaxation keeps the starting symmetry unless such an order lowers it. All this is at 0 K, for perfectly ordered crystals, without zero-point energy, spin–orbit coupling or a Hubbard U. VASP gives the energies, forces and stresses, and our own optimiser moves the atoms and the cell, with the stress corrected for the finite cutoff."}, "values": {"volume_Å3_per_atom": 12.4, "density_g_per_cm3": 4.28, "formation_energy_eV_per_atom": -2.385, "band_gap_eV": 0.21, "least_direct_gap_eV": 0.41, "magnetic_order": "antiferromagnetic", "net_spin_moment_μB_per_formula_unit": 0.0, "largest_atomic_spin_moment_μB": 0.24}, "structure": {"cell": {"a": 3.236, "b": 3.799, "c": 12.103}, "sites": [["Ca", "4i", 0, 0, 0.3509], ["Cu", "2a", 0, 0, 0], ["O", "2d", 0.5, 0, 0.5], ["O", "4i", 0, 0, 0.1609]], "relaxed_in": "optB86b-vdW", "starting_structure": "a measured one from the Crystallography Open Database", "before_relaxation": {"space_group": "Immm", "cell": {"a": 3.259, "b": 3.779, "c": 12.239}, "sites": [["Ca", "4i", 0, 0, 0.35], ["Cu", "2a", 0, 0, 0], ["O", "2d", 0.5, 0, 0.5], ["O", "4i", 0, 0, 0.16]]}}, "measured": ["Measured at an unlisted temperature: a = 3.259 Å, b = 3.779 Å and c = 12.239 Å (Teske and Müller-Buschbaum, Zeitschrift für anorganische und allgemeine Chemie, 1971; COD 2002257). The relaxed volume is 1.3% smaller. In the measured cell, the relaxed fractional coordinates put every atom within 0.02 Å of its measured place."], "notes_on_the_results": {"notes": ["Relaxed Ca₂CuO₃: space group Immm, 6 atoms in the primitive cell, 12.40 Å³ per atom, 4.28 g/cm³", "Neighbours: Ca has 7 O (1 at 2.30, 2 at 2.42 and 4 at 2.50 Å). Cu has 4 O (2 at 1.90 and 2 at 1.95 Å) [CuO₄ square]. O1 has 2 Cu at 1.90 Å (180° apart) and 4 Ca at 2.42 Å. O2 has 1 Cu at 1.95 Å and 5 Ca (1 at 2.30 and 4 at 2.50 Å). The shortest Ca–Cu distance is 3.08 Å, Ca–Ca 3.24 Å and Cu–Cu 3.24 Å.", "Formation energy: −2.385 eV per atom, from fcc Ca (space group Fm-3m), fcc Cu (space group Fm-3m) and O₂ molecules.", "Magnetism: antiferromagnetic, with no net moment. Spins are opposed in all of the Cu–Cu pairs at 3.24 Å and in all at 3.80 Å. The spins form alternating (110) layers, 2.5 Å apart. The pairs that O bridges at over 140° are Cu–O–Cu at 3.80 Å (180°), all opposed. The moments within atomic spheres, whose radii are about 0.4 of each atom's shortest bond and so grow with it, are Cu ±0.24, O2 ±0.04 μB.", "This is the lowest state found from six collinear starts. On the structure relaxed from parallel spins, rougher runs with fewer k-points give the states these energies in meV per Cu, by the share of Cu–Cu pairs that are opposed: this order (all at 3.24 Å and all at 3.80 Å), −17.1; none at 3.24 Å and all at 3.80 Å, −9.7; no moments, 0. With the full k-points, and relaxed only where that promised a gain, this state lies 10.1 meV per Cu below the state without moments. Relaxing this order promised next to no gain, so its structure is the one to which the parallel start relaxed.", "Band gap (optB86b-vdW): 0.21 eV, indirect. The least direct gap is 0.41 eV. That is in the zone of the magnetic cell, which is twice as large as the crystal's primitive cell and folds its bands."]}, "run_times": {"this_calculation": ["VASP, optB86b-vdW single point, 11 runs: from 23 s (6 atoms, 256 k-points, light settings) to 5.0 min (12 atoms, 288 k-points, spin-polarised) on 16 vCPUs, summing to 16 min.", "The learned potential PET-OMat, finite-difference Hessian to precondition DFT's relaxation (6 atoms): 8 s on 4 vCPUs (AMD EPYC).", "VASP, optB86b-vdW relaxation (6 atoms, 243 k-points, 3 steps): 98 s on 16 vCPUs (AMD EPYC).", "VASP, optB86b-vdW single point with band energies (12 atoms, 288 k-points, bands at 350 k-points, spin-polarised): 9.7 min on 16 vCPUs (AMD EPYC).", "Together these used 7.4 vCPU-hours."]}}